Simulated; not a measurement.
{"formula": "MgCdTe2", "space_group": "I-42d", "property": "point defect", "of": {"defect": "Cd on Mg's site"}, "method": {"name": "DD-RSH-CAM supercell at one k-point, with the atoms held where r²SCAN+rVV10 left them after a search in PBEsol, and corrected for its size", "program": "VASP 6.6.1, with our DFT code for the band gap and the permittivities, and pydefect 0.10.1 for the correction", "known_error": "This sort of defect wasn't checked systematically, but donors' levels deeper than 0.1 eV were 0.4 eV from measured ones on average, and anion vacancies' 0.2 eV."}, "notes": ["Charges from +2 to −2 were calculated, in a supercell of 48 atoms whose images lie 12.1 Å apart. There, at one mean-value k-point, away from Γ, VASP relaxed 14 defect structures with PBEsol, and then, with r²SCAN+rVV10, the best at each charge that the defect held. A relaxation stops, often at its first step in the second functional, once it is predicted to gain under 4 meV more in the first or 8 meV in the second, and that gain is counted. One that runs out of steps may have up to 50 meV left. The size correction (after Kumagai and Oba) uses a static permittivity of 8.6 to 8.7 by axis.", "An electron that might trap itself beside it wasn't sought. Only the nearest neighbours are listed, so longer bonds may be left out.", "The remaining notes are on the crystal's structure and ground state.", "The gap in r²SCAN+rVV10 is typically 20 to 30% too narrow, by our tests.", "With spin–orbit coupling a gap in r²SCAN+rVV10 is usually too narrow, so it needn't be nearer the real one than the gap without."], "values": {"host_band_gap_eV": 2.99, "stable_charges": [0], "transition_levels": []}, "structure": {"cell": {"a": 6.471, "c": 12.977}, "sites": [["Mg", "4a", 0, 0, 0], ["Cd", "4b", 0, 0, 0.5], ["Te", "8d", 0.2441, 0.25, 0.125]], "relaxed_in": "r²SCAN+rVV10", "starting_structure": "a calculated one from the Materials Project"}, "ground_state": {"method": "r²SCAN+rVV10", "program": "our DFT code", "energy_above_hull_meV_per_atom": 3, "magnetic_order": "none"}, "notes_on_the_results": {"notes": ["VASP then ran DD-RSH-CAM on three of the defect's structures and on the perfect cell, with the atoms held. Those are the states that were stable in r²SCAN or might become so, and the hybrid hasn't tested any other charge. The valence-band top is the perfect cell's highest level, moved by r²SCAN's step from its k-point to the true top, and the gap of 3.0 eV is DD-RSH-CAM's by our DFT code. These values leave out spin–orbit coupling, which narrows the ground state's gap by 0.26 eV. DD-RSH-CAM's share of exact exchange falls from 100% at short range to 17% at long range, which is the inverse of the crystal's electronic permittivity, and is half way between at 0.4 Å.", "The defect is neutral at every Fermi level, with no level found in the gap. No positive state was found to be stable in the gap (though +2 misses by under 0.01 eV). No negative state was found to be stable in the gap.", "Counting from the valence-band top, the study from r²SCAN+rVV10's energies, in HSE06's gap of 2.5 eV, has no level in the gap.", "At a charge of 0, it has 4 Te at 2.80 Å, where Mg had 4 Te at 2.78 Å."]}, "run_times": {"this_property": ["Our DFT code, r²SCAN DFPT permittivity and Born charges with their ground state (8 atoms, 75 k-points, further k-points of its own for the field's response): 31 s on 16 vCPUs (AMD EPYC).", "Our DFT code, RPA@r²SCAN dielectric matrix at one q-point with its ground state (8 atoms, 4 k-points, 1,134 empty bands, 150 eV screening cutoff): 51 s on 16 vCPUs (AMD EPYC).", "Our DFT code, DD-RSH-CAM single point (8 atoms, 32 k-points): 48 s on 16 vCPUs (AMD EPYC).", "Our DFT code, r²SCAN single point, 2 runs (8 atoms): 8 s (32 k-points) and 11 s (147 k-points) on 4 vCPUs (AMD EPYC).", "Our DFT code, r²SCAN single point with band energies, 3 runs (8 atoms): from 6 s (32 k-points, bands at 3 k-points) to 11 s (32 k-points, bands at 39 k-points) on 4 vCPUs (AMD EPYC), summing to 27 s.", "Our DFT code, HSE06 single point (8 atoms, 32 k-points): 25 s on 16 vCPUs (AMD EPYC).", "Our DFT code, r²SCAN DFPT Γ-point phonons, permittivity and Born charges with their ground state (8 atoms, 75 k-points, further k-points of its own for the field's response): 50 s on 16 vCPUs (AMD EPYC).", "pydefect, finite-size charge corrections, 16 runs: 2 to 3 s each on 4 vCPUs, summing to 34 s.", "Its runs, timed or not, include those on the perfect crystal, and the semilocal search for the defect's structures."]}}